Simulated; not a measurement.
{"formula": "Ta2Fe3Ir", "space_group": "P6_3/mmc", "property": "electric field gradients and quadrupole couplings", "method": {"name": "r²SCAN", "program": "dft", "known_error": "These runs use the DFT code's usual PAW data, as the ground state did."}, "notes": ["The gradients are for atoms at rest. Vzz is the tensor's principal value of largest size. A coupling is the size of eQVzz/h, for the isotope's tabulated quadrupole moment Q (Stone, IAEA, INDC(NDS)-0833, 2021).", "Spin–orbit coupling is left out, which can move the gradients at and beside Ta and Ir. In our tests it moved some heavy elements' by next to nothing, and Bi's in Bi₂Se₃ by over half.", "The gradients are those of the magnetic state, whose order, uneven filling of the orbitals or slight distortion can give a site a gradient or an asymmetry that the structure's symmetry forbids. Where it makes a site's atoms differ, the largest is given. An NQR line leaves out the hyperfine field of that order, which would split it.", "The remaining notes are on the crystal's structure and ground state.", "r²SCAN puts the magnetic metals Cr, Fe and Co too low in energy beside many of their compounds, so one that has been made can seem unstable, most of all where that element is among its competing phases.", "r²SCAN can give a metal moments that are too large, or that the real one lacks, and can choose the wrong order."], "caution": "Some of these results are doubtful; see the notes after them.", "structure": {"cell": {"a": 4.898, "c": 8.146}, "sites": [["Ta", "4f", "1/3", "2/3", 0.0579], ["Fe", "6h", 0.8265, 0.653, 0.25], ["Ir", "2a", 0, 0, 0]], "relaxed_in": "r²SCAN", "starting_structure": "a calculated one from the Alexandria database"}, "values": {"sites": {"Ta": {"Vzz_1e21_V_per_m2": 6.32, "asymmetry": 0.0, "isotope": "181Ta", "quadrupole_coupling_size_MHz": 484, "highest_NQR_line_MHz": 104}, "Fe": {"Vzz_1e21_V_per_m2": 3.74, "asymmetry": 0.6}, "Ir": {"Vzz_1e21_V_per_m2": 2.64, "asymmetry": 0.0, "Vzz_axis": "along c", "isotope": "191Ir", "quadrupole_coupling_size_MHz": 52.1, "highest_NQR_line_MHz": 26.1}}}, "ground_state": {"method": "r²SCAN", "program": "dft", "energy_above_hull_meV_per_atom": 51, "magnetic_order": "antiferromagnetic"}, "notes_on_the_results": {"notes": ["By Löwdin's projections in the DFT code, Ir's d orbitals hold 7.93 electrons, and dxy + dx²−y² − (dxz + dyz)/2 − dz² is −0.02, with z along the axis of Vzz. These counts move charge from anions to cations, so they compare only between sites with like neighbours, and to about 0.03 electron. A positive imbalance makes Vzz more positive, but uneven p orbitals, which aren't counted, often outweigh it.", "The gradient at Ir is less sure than the known error says.", "At Ta and Fe, a coarser mesh of k-points may change the gradient by up to a quarter, or by 0.04 × 10²¹ V/m² where it is small."]}, "run_times": {"this_property": ["r²SCAN single point with electric field gradients (12 atoms, 1,352 k-points, spin-polarised): 7.4 min on 4 vCPUs (Intel Xeon).", "r²SCAN single point with electric field gradients on a coarser k-mesh as a check (12 atoms, 600 k-points, spin-polarised): 4.2 min on 4 vCPUs (Intel Xeon).", "r²SCAN single point (12 atoms, 600 k-points, spin-polarised): 54 s on 16 vCPUs (AMD EPYC).", "Together these used 61 vCPU-minutes."]}}